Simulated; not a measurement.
{"formula": "Sr2IrNbO6", "space_group": "P2_1/m", "property": "electric field gradients and quadrupole couplings", "method": {"name": "r²SCAN", "program": "dft", "known_error": "These runs use's own PAW data, which differ from the ground state's."}, "notes": ["The gradients are for atoms at rest. Vzz is the tensor's principal value of largest size. A coupling is the size of eQVzz/h, for the isotope's tabulated quadrupole moment Q (Stone, IAEA, INDC(NDS)-0833, 2021). A site's number counts its element's sites in the structure's order.", "Spin–orbit coupling is left out, which can move the gradients at and beside Ir. In our tests it moved some heavy elements' by next to nothing, and Bi's in Bi₂Se₃ by over half.", "The remaining notes are on the crystal's structure and ground state.", "With spin–orbit coupling a gap in r²SCAN is usually too narrow, so it needn't be nearer the real one than the gap without."], "caution": "The crystal's structure or ground state is in some doubt; see the notes after the results.", "structure": {"cell": {"a": 5.602, "b": 8.011, "c": 5.639, "beta": 89.75}, "sites": [["Sr", "2e", 0.0011, 0.25, 0.5077], ["Sr", "2e", 0.5069, 0.25, 0.0044], ["Ir", "2a", 0, 0, 0], ["Nb", "2d", 0.5, 0, 0.5], ["O", "2e", 0.5221, 0.25, 0.4586], ["O", "2e", 0.9458, 0.25, 0.0785], ["O", "4f", 0.2452, 0.5092, 0.2641], ["O", "4f", 0.2639, 0.0352, 0.7541]], "relaxed_in": "r²SCAN", "starting_structure": "a calculated one from the Open Quantum Materials Database"}, "values": {"sites": {"Sr1": {"Vzz_1e21_V_per_m2": -5.04, "asymmetry": 0.01, "isotope": "87Sr", "quadrupole_coupling_size_MHz": 37.2, "highest_NQR_line_MHz": 6.2}, "Sr2": {"Vzz_1e21_V_per_m2": -6.5, "asymmetry": 0.05, "isotope": "87Sr", "quadrupole_coupling_size_MHz": 47.9, "highest_NQR_line_MHz": 7.98}, "Ir": {"Vzz_1e21_V_per_m2": 6.1, "asymmetry": 0.5, "Vzz_axis": "at 77° to its shortest bond (to O)", "isotope": "191Ir", "quadrupole_coupling_size_MHz": 120, "highest_NQR_line_MHz": 62.6}, "Nb": {"Vzz_1e21_V_per_m2": 4.61, "asymmetry": 0.28, "isotope": "93Nb", "quadrupole_coupling_size_MHz": 35.7, "highest_NQR_line_MHz": 5.9}, "O1": {"Vzz_1e21_V_per_m2": 2.24, "asymmetry": 0.25, "isotope": "17O", "quadrupole_coupling_size_MHz": 1.39, "highest_NQR_line_MHz": 0.411}, "O2": {"Vzz_1e21_V_per_m2": 13.3, "asymmetry": 0.43, "isotope": "17O", "quadrupole_coupling_size_MHz": 8.22, "highest_NQR_line_MHz": 2.38}, "O3": {"Vzz_1e21_V_per_m2": 6.07, "asymmetry": 0.41, "isotope": "17O", "quadrupole_coupling_size_MHz": 3.76, "highest_NQR_line_MHz": 1.09}, "O4": {"Vzz_1e21_V_per_m2": 6.71, "asymmetry": 0.33, "isotope": "17O", "quadrupole_coupling_size_MHz": 4.15, "highest_NQR_line_MHz": 1.22}}}, "ground_state": {"method": "r²SCAN", "program": "dft", "energy_above_hull_meV_per_atom": 31, "magnetic_order": "none"}, "notes_on_the_results": {"notes": ["By Löwdin's projections in the DFT code, Ir's d orbitals hold 7.27 electrons, and dxy + dx²−y² − (dxz + dyz)/2 − dz² is +0.01, with z along the axis of Vzz. These counts move charge from anions to cations, so they compare only between sites with like neighbours, and to about 0.03 electron. A positive imbalance makes Vzz more positive, but uneven p orbitals, which aren't counted, often outweigh it.", "The gradient at Ir is less sure than the known error says.", "The remaining notes are on the crystal's structure and ground state.", "In our tests on compounds of Rh, Ir, Pd, Pt or Au with oxygen or a halogen, so narrow a gap in r²SCAN was typically 45 to 65% narrower than HSE06's, which may itself be too wide."]}, "run_times": {"this_property": ["r²SCAN single point with electric field gradients (20 atoms, 150 k-points): 63 s on 4 vCPUs (Intel Xeon).", "r²SCAN single point (20 atoms, 150 k-points): 14 s on 16 vCPUs (AMD EPYC).", "Together these used 7.9 vCPU-minutes."]}}